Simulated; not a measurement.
{"formula": "Ta0.5Nb0.5Si2", "space_group": "P6_222", "property": "random alloy", "of": {"alloy": "Ta1-xNbxSi2", "x": 0.5}, "method": {"name": "r²SCAN on a special quasirandom cell of 54 atoms, at 0 K and without the entropy of mixing", "program": "The DFT code, and icet 4.0 for the arrangement", "known_error": "We have no test on such alloys, and in our tests on eight alloys of two metals, the mixing energy missed the measured or fitted one by 17 meV per atom on average, and by 48 in Cu–Au."}, "notes": ["Neither end member was found to have moments, and the cell was calculated without spin.", "The formation energy is relative to bcc Nb, bcc Ta and diamond Si."], "structure": {"cell": {"a": 4.786, "c": 6.57}, "sites": [[{"Ta": 0.5, "Nb": 0.5}, "3c", 0.5, 0, 0], ["Si", "6i", 0.1584, 0.3168, 0]], "relaxed_in": "r²SCAN", "starting_structure": "one between the relaxed TaSi2 and NbSi2, both begun in the structure of TaSi2, which is a calculated one from the Materials Project"}, "values": {"mixing_energy_meV_per_atom": -1.0, "interaction_parameter_eV_per_shared_site": -0.012, "formation_energy_eV_per_atom": -0.499, "density_g_per_cm3": 7.38, "volume_Å3_per_atom": 14.48, "volume_above_vegards_law_percent": 0.0}, "ground_state": {"method": "r²SCAN", "program": "dft", "energy_above_hull_meV_per_atom": 0}, "notes_on_the_results": {"notes": ["The mixing energy takes the end members on the cell's own k-points, and would be −0.9 meV per atom with them on their usual meshes. In our tests on small cells of metals, the k-points left errors of up to 4 meV per atom in the mixing energy.", "The structure is the supercell's average, in TaSi2's symmetry, and the atoms lie up to 0.01 Å from its sites. A learned potential took the relaxation's first steps, and DFT finished it."]}, "run_times": {"this_property": ["r²SCAN single point, 6 runs (9 atoms): from 5 s (384 k-points, light settings) to 14 s (648 k-points) on 4 vCPUs (AMD EPYC), summing to 52 s.", "r²SCAN relaxation (9 atoms, 384 k-points, 5 steps): 11 s on 4 vCPUs (AMD EPYC).", "r²SCAN single point with band energies (9 atoms, 384 k-points, bands at 152 k-points): 15 s on 4 vCPUs (AMD EPYC).", "r²SCAN single point with density of states (9 atoms, 180 k-points, 1,440-point k-mesh for the density of states): 8 s on 4 vCPUs (AMD EPYC).", "r²SCAN+SOC single point with density of states (9 atoms, 180 k-points, 1,440-point k-mesh for the density of states): 11 s on 16 vCPUs (AMD EPYC).", "The learned potential PET-MAD, first guess at the structure, which DFT may not use (9 atoms): 12 s on 4 vCPUs (AMD EPYC).", "r²SCAN single point, 6 runs (9 atoms): from 7 s (384 k-points, light settings) to 15 s (384 k-points, spin-polarised, light settings) on 4 vCPUs (AMD EPYC), summing to 67 s.", "r²SCAN single point (54 atoms, 108 k-points): 95 s on 16 vCPUs (AMD EPYC).", "r²SCAN relaxation (9 atoms, 384 k-points, 5 steps): 14 s on 4 vCPUs (AMD EPYC).", "r²SCAN relaxation (54 atoms, 60 k-points, 4 steps): 78 s on 16 vCPUs (AMD EPYC).", "r²SCAN single point with band energies (9 atoms, 384 k-points, bands at 152 k-points): 16 s on 4 vCPUs (AMD EPYC).", "The learned potential PET-MAD, relaxations of the shaken end members, with the choice of their supercell (54 atoms): 32 s on 4 vCPUs (AMD EPYC).", "icet and the learned potential PET-MAD, search for a special quasirandom structure, and its relaxation to start DFT from (54 atoms): 31 s on 4 vCPUs (AMD EPYC).", "Together these used 66 vCPU-minutes.", "Of these, the runs added for a random alloy's supercell (methods run: r²SCAN, a learned potential) used 63 vCPU-minutes.", "A calculation may also rest on runs that weren't added for it.", "Its runs, timed or not, include those on its pure end members."]}}